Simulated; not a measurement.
{"formula": "Sr2Te2S5", "space_group": "P-1", "property": "refractive index and optical absorption", "method": {"name": "r²SCAN+rVV10 by independent particles, moved to HSE06's gap, without excitons, local fields, phonons or spin–orbit coupling", "program": "dft", "known_error": "In our tests on 54 crystals with direct gaps over 1.2 eV, it missed the refractive index measured below the gap by 3% on average, while Abbe numbers were about a quarter too high, and absorption near the edge was often only half the measured."}, "notes": ["Local fields, which are strong in a molecule or a molecular ion, would lower the index most along its bonds, and can halve the birefringence. If p, d or f levels of Te form a band edge, spin–orbit coupling mixes them, which can brighten a weak or forbidden transition, though not one that parity forbids, and can shrink the spread between polarisations.", "The onsets share the error of HSE06's gap. In our tests on 150 semiconductors to which it gave 1 to 4 eV, HSE06 missed the measured gap by 0.3 eV on average, and was up to about 1 eV too narrow in ionic ones.", "Coordinates of k are in the reciprocal axes of the conventional cell.", "The remaining notes are on the crystal's structure and ground state.", "Without spin–orbit coupling, a narrow gap in r²SCAN+rVV10 of a compound of Sb, Te, Hg or Tl can be too wide as well as too narrow."], "values": {"refractive_index_at_long_wavelengths": 2.88, "electronic_permittivity": 8.59, "refractive_index_at_589_nm": 3.02, "refractive_index_at_589_nm_by_polarisation": {"at 40° from c": 3.34, "at 43° from b": 2.59, "at 38° from a": 3.11}, "birefringence_at_long_wavelengths": 1.324, "birefringence_at_589_nm": 0.75, "abbe_number": null, "onset_of_direct_absorption_at_1_per_μm_eV": 1.41, "onset_above_band_gap_eV": 0.31, "onset_of_direct_absorption_at_10_per_μm_eV": 1.65, "direct_absorption_at_589_nm_per_μm": 29, "efficiency_of_an_ideal_solar_cell_0.5_μm_thick_by_direct_absorption_percent": 23.8}, "structure": {"cell": {"a": 5.747, "b": 5.952, "c": 7.972, "alpha": 66.98, "beta": 79.7, "gamma": 84.4}, "sites": [["Sr", "2i", 0.3224, 0.6337, 0.2281], ["Te", "2i", 0.2268, 0.9337, 0.6986], ["S", "1a", 0, 0, 0], ["S", "2i", 0.196, 0.5766, 0.6333], ["S", "2i", 0.4153, 0.1601, 0.1716]], "relaxed_in": "r²SCAN+rVV10", "starting_structure": "a calculated one from the Alexandria database"}, "ground_state": {"method": "r²SCAN+rVV10", "program": "dft", "energy_above_hull_meV_per_atom": 86, "magnetic_order": "none"}, "notes_on_the_results": {"notes": ["Every transition is moved up by 0.39 eV, which makes the least direct gap 1.40 eV, as in HSE06. The band gap in HSE06 is 1.10 eV, and without phonons nothing is absorbed between the two.", "The transition across r²SCAN+rVV10's least direct gap, at a point near k = (−0.4, 0.52, 0.24), is weak: its Kane energy 2|p|²/m is 0.54 eV, as a mean over polarisations. The first transition at that point whose mean Kane energy is 1 eV or more lies 1.54 eV higher.", "Some polarisation reaches 1 per μm at 1.40 eV, and at 1.82 eV all of them do, a spread of 0.42 eV. The first polarisation lies at 36° from c and the last at 42° from a, 81° apart.", "Up to 8 eV, the mean ε₂, smoothed by 0.1 eV, has peaks of 9.0 at 2.0 eV, 7.6 at 3.8 eV and 6.5 at 7.2 eV.", "Light of 589 nm lies above the direct gap, so the index there is the real part of a complex one, which we haven't tested and which can change fast with the wavelength. The mean index doesn't rise from 656 nm to 486, where it is 3.34 and 2.58, so it has no Abbe number.", "The mean indices, the absorption, its onsets and the efficiency are from n and k averaged over the three principal polarisations, whose permittivities are the eigenvalues of the complex tensor. The electronic permittivity is the mean of those eigenvalues in the static limit, and so needn't be the mean index squared. At 589 nm the three polarisations have indices of 2.44, 2.98 and 3.65, and coefficients 4πk/λ of 3.5, 3.3 and 81 per μm. The principal polarisations aren't all linear here, so their indices differ from those of linear ones, which give the birefringence. The onsets that are given for single polarisations are for linear ones, which needn't be these. Where the polarisations differ much, a real film or powder can be far from their mean, depending on its grains' size and orientation. Strong transitions at lower photon energies push at least one polarisation's ε₁ near or below zero there. Local fields and those transitions' lifetimes would move and weaken that resonance, so the values at this wavelength are only rough.", "Sunlight (AM1.5G) offers 44.2 mA/cm² above the band gap of 1.10 eV, of which a film 500 nm thick on a mirror, with no reflection at its front, absorbs 32.4 by direct transitions. With only the radiative loss of a perfect absorber with that gap, a film's efficiency would be 23.8%."]}, "run_times": {"this_property": ["HSE06 single point with band energies (9 atoms, 75 k-points, bands at 11 k-points): 22 s on 16 vCPUs (AMD EPYC).", "r²SCAN+rVV10 single point with independent-particle optics (9 atoms, 144 k-points, 72-point k-mesh for the optics, 96 bands, k·p interpolation between the k-points): 22 s on 16 vCPUs (AMD EPYC).", "r²SCAN+rVV10 single point with independent-particle optics (9 atoms, 144 k-points, 1 k-point for the optics, 25 empty bands): 16 s on 16 vCPUs (AMD EPYC).", "Together these used 16 vCPU-minutes."]}}